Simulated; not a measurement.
{"formula": "Y4ON3", "space_group": "Pm-3m", "property": "surface energy and work function", "of": {"face": "(2 1 0)", "terminations": ["half a plane of Y2N2, with Y2ON at 1.09 Å beneath it as cut", "half a plane of Y2N2, with Y2ON at 1.09 Å beneath it as cut"]}, "method": {"name": "r²SCAN on a slab", "program": "dft", "known_error": "In our r²SCAN tests, work functions were 0.2 eV too low on average and up to 0.7 (37 faces of 16 crystals), and five elements' mean surface energies within 21% of measurement; compounds' are untested."}, "notes": ["The surface stress is rough: in our test on one face of a metal, it went from 0.8 to 1.9 N/m with the mesh and the thickness.", "The cut leaves half of one plane on each side, and a face that ends in a whole plane can have very different values.", "The cut breaks 17.0 Y–N (2.43 Å) and 5.7 Y–O (2.43 Å) bonds per nm², for the two new faces together.", "The slab's two sides end in the same planes, but their atoms may lie differently, so its energy and stress are their means, and any pair of numbers has one for each.", "The slab is bare and stoichiometric. A learned potential (PET-OMat) chose its cut and starting positions, from which r²SCAN relaxed it, with its middle held. A reconstruction may have been missed, and no other thickness was tried."], "caution": "Some of these results are doubtful; see the notes after them.", "structure": {"cell": {"a": 4.864}, "sites": [["Y", "1a", 0, 0, 0], ["Y", "3c", 0, 0.5, 0.5], ["O", "1b", 0.5, 0.5, 0.5], ["N", "3d", 0.5, 0, 0]], "relaxed_in": "r²SCAN", "starting_structure": "a calculated one from the Open Quantum Materials Database", "slab": {"atoms": 40, "thickness_A": 10.9, "surface_cell": {"a": 4.86, "b": 10.88, "gamma": 90.0}}}, "values": {"mean_surface_energy_J_per_m2": 1.87, "work_function_eV": [2.21, 2.44], "mean_tensile_surface_stress_averaged_over_directions_N_per_m": 1.6, "outer_atoms_move_out_from_slab_middle_A": [{"Y": -0.06, "N": -0.1}, {"Y": -0.06, "N": -0.17}]}, "ground_state": {"method": "r²SCAN", "program": "dft", "energy_above_hull_meV_per_atom": 14, "magnetic_order": "none"}, "notes_on_the_results": {"notes": ["Those differ slightly, which adds to the error of any difference between the runs, and can by itself fail a check.", "Another cut of this face gives 1.77 J/m², as the mean of its two sides."]}, "run_times": {"this_property": ["The learned potential PET-OMat, first guess at the structure, which DFT may not use (8 atoms): 10 s on 4 vCPUs (Intel Xeon).", "The learned potential PET-OMat, screening and relaxations of candidate slabs, 3 runs (at most 112 atoms): from 25 s (1 face) to 99 s (7 faces) on 16 vCPUs (AMD EPYC), summing to 2.8 min.", "r²SCAN relaxation in a fixed cell, 2 runs (cell with vacuum): 82 s (24 atoms, 64 k-points, 6 steps) and 8.2 min (40 atoms, 32 k-points, 7 steps) on 16 vCPUs.", "r²SCAN single point, 2 runs (cell with vacuum): 23 s (24 atoms, 144 k-points) and 67 s (40 atoms, 60 k-points) on 16 vCPUs (AMD EPYC).", "r²SCAN single point, 3 runs (8 atoms): from 14 s (2,016 k-points) to 65 s (1,824 k-points) on 4 vCPUs, summing to 2.4 min.", "r²SCAN single point, 2 runs (cell with vacuum): 16 s (24 atoms, 96 k-points) and 47 s (40 atoms, 60 k-points) on 16 vCPUs (AMD EPYC).", "r²SCAN relaxation in a fixed cell, 2 runs (cell with vacuum): 22 s (24 atoms, 48 k-points, 6 steps) and 1.8 min (40 atoms, 32 k-points, 7 steps) on 16 vCPUs.", "Together these used 4.7 vCPU-hours.", "These runs were for 4 cuts of its faces together."]}}